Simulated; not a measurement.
{"formula": "Ca2FeRh2", "space_group": "Immm", "property": "relaxed structure and formation energy", "method": {"name": "r²SCAN", "program": "dft", "known_error": "On magnetic metals in our tests, it missed measured formation enthalpies by 0.08 eV per atom and volumes by 2% on average. Its competing phases and elements may have used any of our builds. Put on one zero, their energies agreed within 0.13 meV per atom in nine of ten, but about one magnetic run in fifty ended in another state."}, "notes": ["A learned potential took the relaxation's first steps, and DFT finished it. No distortion of lower symmetry was looked for, except any that an order of spins or orbitals brings, so the crystal may be unstable against one.", "The hull is built from a list of measured and predicted phases of these elements, in the same method. Most of those were relaxed by a learned potential and then loosely by DFT, which in a few left the potential's cell as it was.", "In our tests the cohesive energies of 22 transition metals missed by 0.4 eV per atom on average, and a compound carries its elements' errors in proportion.", "The states at the Fermi level are averaged over about 0.1 eV.", "The formation energy is relative to fcc Ca, ferromagnetic bcc Fe and fcc Rh.", "Our list of phases has no other structure of this formula, so none was compared.", "r²SCAN puts the magnetic metals Cr, Fe and Co too low in energy beside many of their compounds, so one that has been made can seem unstable, most of all where that element is among its competing phases. In our tests, the formation energies of CoSb, Co₂P, Zr₂Co, HfCo₂, FeGe, FeSi and Cr₃Si lay about 0.1 to 0.2 eV per atom above measured ones, but those of Pt's alloys with Cr or Fe (CrPt₃, FePt, FePt₃ and Fe₃Pt) lay about as far below.", "A non-collinear magnetic order, of which none was calculated, may be lower.", "r²SCAN can give a metal moments that are too large, or that the real one lacks, and can choose the wrong order."], "values": {"formation_energy_eV_per_atom": -0.306, "energy_above_hull_meV_per_atom": 19, "cohesive_energy_eV_per_atom": 4.25, "band_gap_eV": 0.0, "states_at_fermi_level_per_eV_per_atom": 0.42, "unenhanced_sommerfeld_coefficient_mJ_per_K2_per_mol_of_atoms": 0.99, "density_g_per_cm3": 5.69, "volume_Å3_per_atom": 19.95, "magnetic_order": "antiferromagnetic", "kind_of_order_is_decided_in_this_method": true, "net_moment_μB_per_formula_unit": 0.0, "dimensions_of_bonding": 3, "is_polar": false, "nearest_neighbours_Å": {"Fe–Rh": 2.48, "Ca–Rh": 3.01}, "neighbours": {"Ca": "6 Rh (2 at 3.01 and 4 at 3.02 Å), 4 Fe (2 at 3.29 and 2 at 3.36 Å) and 4 Ca at 3.53 Å", "Fe": "4 Rh at 2.48 Å and 8 Ca (4 at 3.29 and 4 at 3.36 Å) [distorted icosahedron]", "Rh": "2 Fe at 2.48 Å, 2 Rh at 2.66 and 2.95 Å and 6 Ca (2 at 3.01 and 4 at 3.02 Å)"}, "shortest_distances_of_other_pairs_Å": {"Fe–Fe": 3.98}, "lowest_mixture_of_other_formulas": [{"formula": "Ca5Rh2", "space_group": "C2/c", "share_of_atoms": 0.408, "formation_energy_eV_per_atom": -0.333, "structure_is_from": "Alexandria"}, {"formula": "CaRh2", "space_group": "P6_3/mmc", "share_of_atoms": 0.325, "formation_energy_eV_per_atom": -0.448, "structure_is_by_analogy": true}, {"formula": "Fe3Rh", "space_group": "P4/mmm", "share_of_atoms": 0.267, "formation_energy_eV_per_atom": -0.165, "structure_is_from": "Alexandria"}], "energy_above_that_mixture_meV_per_atom": 19}, "structure": {"cell": {"a": 3.983, "b": 5.611, "c": 8.927}, "sites": [["Ca", "4i", 0, 0, 0.2932], ["Fe", "2b", 0, 0.5, 0.5], ["Rh", "4g", 0, 0.2633, 0]], "relaxed_in": "r²SCAN", "before_relaxation": {"source": "a calculated one from the Alexandria database", "space_group": "Immm", "cell": {"a": 4.004, "b": 5.638, "c": 8.996}, "sites": [["Ca", "4i", 0, 0, 0.2946], ["Fe", "2b", 0, 0.5, 0.5], ["Rh", "4g", 0, 0.2615, 0]]}}, "run_times": {"relaxation_and_ground_state": ["The learned potential PET-OMat, first guess at the structure, which DFT may not use (5 atoms): 9 s on 4 vCPUs (Intel Xeon).", "r²SCAN single point, 7 runs: from 7 s (5 atoms, 288 k-points, light settings) to 26 s (5 atoms, 864 k-points, spin-polarised) on 4 vCPUs, summing to 97 s.", "r²SCAN single point, 4 runs (10 atoms, spin-polarised): from 8 s (180 k-points, light settings) to 17 s (480 k-points) on 16 vCPUs (AMD EPYC), summing to 45 s.", "r²SCAN relaxation, 2 runs (spin-polarised): 12 s (5 atoms, 480 k-points, 6 steps) and 18 s (10 atoms, 245 k-points, 5 steps) on 16 vCPUs (AMD EPYC).", "r²SCAN single point with band energies (10 atoms, 480 k-points, bands at 364 k-points, spin-polarised): 29 s on 16 vCPUs (AMD EPYC).", "Together these used 35 vCPU-minutes."]}}